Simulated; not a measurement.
{"formula": "KCoNpS3", "space_group": "P2_1/m", "property": "orbital make-up of the electronic states", "method": {"name": "r²SCAN, with Löwdin's projections of the states", "program": "our DFT code", "known_error": "In our tests on 61 crystals, our DFT code and VASP agreed within 0.05 eV on a centre and 1 point on a share nine times in ten, but another choice of orbitals often changes a share by 10 to 60% of itself, and typically moves a centre by 0.1 eV, or by 0.3 for an early metal's d and 0.7 for a metal's p."}, "notes": ["Our DFT code projects the states on free atoms' orbitals, made orthogonal by Löwdin's method, and our own script averages over energy, so counts and shares are approximate.", "A shell's centre is the mean energy of the middle 80% of its filled states, over all its element's atoms, and its marks are the means around their 10% and 90% points. Its count includes its share of the bonds, so a formally empty shell has one too.", "Energies are from the Fermi level, and states are counted down to −12 eV, or −17 for K 3p, Np 6d and S 3p. A shell may have gaps between its marks, so its centre is a mean and needn't be a level. Weight in a distant band can pull a mark far out, and the centre too.", "In reality the 5f states of Np are much changed by spin–orbit coupling and by correlation, which are left out, so their figures are only a rough guide.", "Densities of states are of both spins, and are converged to about 5%, except beside narrow peaks and in dips. Those at the Fermi level are averaged over about 0.1 eV, so beside a steep edge they take in its tail.", "The empty d shell of K isn't projected on, though those of Ca, Sr and Ba are. So the other atoms' figures take in part of that weight, and can read up to about a fifth higher than they would beside one of those three.", "The rest of the states lies in shells that aren't named, such as most elements' outer s, or in no orbital, as between the atoms. Most metals' empty p shells aren't projected on, so their neighbours' counts and shares take in part of that weight.", "The d shell of Np is wide enough to take in part of the neighbours' states, so its weight in the filled states and at the Fermi level can be too high.", "The remaining notes are on the crystal's structure and ground state.", "A partly filled 5f shell has several states in r²SCAN, and a calculation can end in one that is up to 0.1 eV per atom above the lowest, with another gap and another ranking of the magnetic orders.", "The ground state's moments on neptunium are the spins alone, without the orbital moments that spin–orbit coupling brings. The real moments on neptunium, and their order, may be quite different, or they may vanish.", "r²SCAN puts the filled 5f levels of neptunium too high and the empty ones too low, which can close a gap.", "The ground state's two gaps alone don't show whether spin–orbit coupling has inverted the bands.", "r²SCAN can give a metal moments that are too large, or that the real one lacks, and can choose the wrong order."], "caution": "The crystal's structure or ground state is in some doubt; see the notes after the results.", "structure": {"cell": {"a": 8.773, "b": 3.988, "c": 9.067, "beta": 107.54}, "sites": [["K", "2e", 0.1956, 0.25, 0.2284], ["Co", "2e", 0.0854, 0.25, 0.5789], ["Np", "2e", 0.6788, 0.25, 0.1633], ["S", "2e", 0.1159, 0.25, 0.8472], ["S", "2e", 0.5431, 0.25, 0.8461], ["S", "2e", 0.8043, 0.25, 0.4761]], "relaxed_in": "r²SCAN", "starting_structure": "a calculated one from the Alexandria database"}, "values": {"filled_shells": {"K 3p": {"electrons_per_atom": 6.0, "centre_eV": -14.42, "lower_mark_eV": -14.6, "upper_mark_eV": -14.2}, "Co 3d": {"electrons_per_atom": 7.6, "centre_eV": -2.51, "lower_mark_eV": -4.8, "upper_mark_eV": -0.7}, "Np 6d": {"electrons_per_atom": 2.2, "centre_eV": null, "lower_mark_eV": null, "upper_mark_eV": -2.0}, "Np 5f": {"electrons_per_atom": 4.0, "centre_eV": -1.25, "lower_mark_eV": -2.8, "upper_mark_eV": -0.5}, "S 3p": {"electrons_per_atom": 4.7, "centre_eV": -3.46, "lower_mark_eV": -5.1, "upper_mark_eV": -1.8}}, "states_at_the_fermi_level_per_eV_per_atom": 0.19, "mean_states_per_eV_per_atom_in_ranges_from_the_fermi_level": {"−1.5 to 0 eV": 0.77, "−0.3 to 0 eV": 0.26, "0 to 0.3 eV": 0.35, "0 to 1.5 eV": 0.66}, "shares_at_the_fermi_level_percent": {"Np 5f": 58, "Co 3d": 30, "S 3p": 6, "Np 6d": 3, "the rest": 3}, "states_at_the_fermi_level_per_eV_per_atom_of_its_element": {"Co 3d": 0.34, "Np 6d": 0.032, "Np 5f": 0.67, "S 3p": 0.025}}, "ground_state": {"method": "r²SCAN", "program": "our DFT code", "energy_above_hull_meV_per_atom": 32, "magnetic_order": "antiferromagnetic", "kind_of_order_is_decided_in_this_method": false}, "notes_on_the_results": {"notes": ["Part of Np 6d lies far down, among the s bands, which pull its lower mark down to −13.1 eV, and can pull its centre too, which comes out at −5.03 eV, so neither is given as a value.", "Within 1.5 eV of the Fermi level the density of states, per eV and atom and averaged over about 0.1 eV, is highest (1.36) at −1.20 eV. It stays above half of that from −1.58 to −0.63 eV, which reaches beyond those 1.5 eV. Within 1.5 eV of the Fermi level it is lowest (0.18) at +0.05 eV.", "The remaining notes are on the crystal's structure and ground state.", "The magnetic order is undecided, since the lowest states are too close to rank with confidence.", "The ground state's bands, in r²SCAN, touch or overlap only slightly, and that functional can close a real gap."]}, "run_times": {"this_property": ["Our DFT code, r²SCAN single point with density of states (24 atoms, 108 k-points, 595-point k-mesh for the density of states, spin-polarised): 6.4 min on 16 vCPUs (Intel Xeon)."]}}